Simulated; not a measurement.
{"formula": "Ba5PbS6", "space_group": "C2/m", "property": "refractive index and optical absorption", "method": {"name": "r²SCAN+rVV10 by independent particles, moved to HSE06's gap, without excitons, local fields, phonons or spin–orbit coupling", "program": "dft", "known_error": "In our tests on 54 crystals with direct gaps over 1.2 eV, it missed the refractive index measured below the gap by 3% on average, while Abbe numbers were about a quarter too high, and absorption near the edge was often only half the measured."}, "notes": ["If p, d or f levels of Pb form a band edge, spin–orbit coupling mixes them, which can brighten a weak or forbidden transition, though not one that parity forbids.", "The onsets share the error of HSE06's gap. In our tests on 150 semiconductors to which it gave 1 to 4 eV, HSE06 missed the measured gap by 0.3 eV on average, and was up to about 1 eV too narrow in ionic ones.", "Coordinates of k are in the reciprocal axes of the conventional cell.", "The remaining notes are on the crystal's structure and ground state.", "The gap in r²SCAN+rVV10 is typically 20 to 30% too narrow, by our tests."], "structure": {"cell": {"a": 7.741, "b": 13.405, "c": 7.735, "beta": 109.48}, "sites": [["Ba", "2a", 0, 0, 0], ["Ba", "4g", 0, 0.3342, 0], ["Ba", "4h", 0, 0.1668, 0.5], ["Pb", "2d", 0, 0.5, 0.5], ["S", "4i", 0.2558, 0, 0.7458], ["S", "8j", 0.2452, 0.3369, 0.7463]], "relaxed_in": "r²SCAN+rVV10", "starting_structure": "a calculated one from the Alexandria database"}, "values": {"refractive_index_at_long_wavelengths": 2.26, "electronic_permittivity": 5.09, "refractive_index_at_589_nm": 2.38, "birefringence_at_long_wavelengths": 0.002, "birefringence_at_589_nm": 0.002, "abbe_number": 13, "onset_of_direct_absorption_at_1_per_μm_eV": 3.38, "onset_above_band_gap_eV": 0.31, "onset_of_direct_absorption_at_10_per_μm_eV": 3.97, "direct_absorption_at_589_nm_per_μm": 0, "efficiency_of_an_ideal_solar_cell_0.5_μm_thick_by_direct_absorption_percent": 1.8}, "ground_state": {"method": "r²SCAN+rVV10", "program": "dft", "energy_above_hull_meV_per_atom": 8, "magnetic_order": "none"}, "notes_on_the_results": {"notes": ["Every transition is moved up by 0.54 eV, which makes the least direct gap 3.27 eV, as in HSE06. The band gap in HSE06 is 3.06 eV, and without phonons nothing is absorbed between the two.", "The transition across r²SCAN+rVV10's least direct gap, at the zone-boundary point k = (0.5, 0.5, −0.5), is forbidden or nearly so: its Kane energy 2|p|²/m is under 0.01 eV. The first transition at that point whose mean Kane energy is 1 eV or more lies 1.15 eV higher.", "The polarisations' onsets lie close together: their spread, from where one reaches 1 per μm to where all do, is 0.03 eV.", "Up to 10 eV, the mean ε₂, smoothed by 0.1 eV, has peaks of 12 at 4.9 eV and 5.9 at 7.9 eV.", "Sunlight (AM1.5G) offers 1.5 mA/cm² above the band gap of 3.06 eV, of which a film 500 nm thick on a mirror, with no reflection at its front, absorbs 0.7 by direct transitions. With only the radiative loss of a perfect absorber with that gap, a film's efficiency would be 1.8%."]}, "run_times": {"this_property": ["HSE06 single point with band energies (12 atoms, 3×3×3 k-mesh, bands at 6 k-points): 10 s on 16 vCPUs (AMD EPYC).", "r²SCAN+rVV10 single point with independent-particle optics (12 atoms, 60 k-points, 141 bands, k·p interpolation between the k-points): 45 s on 4 vCPUs (AMD EPYC).", "r²SCAN+rVV10 single point with independent-particle optics (12 atoms, 60 k-points, 1 k-point for the optics, 53 empty bands): 24 s on 4 vCPUs (AMD EPYC).", "Together these used 7.3 vCPU-minutes."]}}